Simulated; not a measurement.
{"formula": "CuP2S6", "space_group": "C2/c", "property": "magnetic ground state among collinear orders", "method": {"name": "r²SCAN", "program": "dft", "known_error": "On metals with no moment on V to Ni or in an f shell in our tests, it told rightly whether a magnet has a net moment or is an antiferromagnet in 4 of 7, gave moments to 7 of 18 that have no magnetic order, and made weak magnets' moments several times too large. Its competing phases and elements may have used any of our builds. Put on one zero, their energies agreed within 0.13 meV per atom in nine of ten, but about one magnetic run in fifty ended in another state."}, "notes": ["The moments are spins alone, and a site's is that within a sphere whose radius is about 0.4 of its atom's shortest bond.", "A label such as S1 counts that element's sites, in the structure's order."], "caution": "Some of these results are doubtful; see the notes after them.", "structure": {"cell": {"a": 12.153, "b": 12.452, "c": 5.643, "beta": 116.14}, "sites": [["Cu", "4e", 0, 0.21, 0.25], ["P", "8f", 0.2196, 0.4154, 0.298], ["S", "8f", 0.1002, 0.0934, 0.5946], ["S", "8f", 0.13, 0.2845, 0.1049], ["S", "8f", 0.154, 0.4372, 0.5874]], "relaxed_in": "r²SCAN", "starting_structure": "a calculated one from the Alexandria database"}, "values": {"magnetic_order": "antiferromagnetic", "kind_of_order_is_decided_in_this_method": false, "net_moment_μB_per_formula_unit": 0.0, "site_moments_μB": {"Cu": [0.16, -0.16], "S1": [0.05, -0.05]}, "list_of_orders": [{"order": "parallel spins (0.3 μB on Cu)", "energy_meV_per_magnetic_atom": 0}, {"order": "spins opposed in none of the Cu–Cu pairs at 5.62 Å, all at 5.67 Å and half at 5.97 Å (0.3 μB on Cu)", "energy_meV_per_magnetic_atom": 2.1}, {"order": "spins opposed in half of the Cu–Cu pairs at 5.62 Å, none at 5.67 Å and all at 5.97 Å", "energy_meV_per_magnetic_atom": 3.9}, {"order": "the ground state's order (spins opposed in none of the Cu–Cu pairs at 5.62 Å, none at 5.67 Å and all at 5.97 Å)", "energy_meV_per_magnetic_atom": 5.3}, {"order": "spins opposed in all of the Cu–Cu pairs at 5.62 Å, none at 5.67 Å and all at 5.97 Å", "energy_meV_per_magnetic_atom": 10.9}]}, "ground_state": {"method": "r²SCAN", "program": "dft", "energy_above_hull_meV_per_atom": 89}, "notes_on_the_results": {"notes": ["By their coarse meshes of k-points, the list's energies can be several meV off.", "The magnetic order is undecided, since the lowest states are too close to rank with confidence. One of them has a net moment of 1.0 μB per formula unit, and the values are for another. Spins are parallel out to 5.64 Å, and opposed in all of the Cu–Cu pairs at 5.94 Å and in all at 7.75 Å. The spins form alternating (1 0 −1) layers, 2.8 Å apart. DFT often gives a metal weak moments that the real one lacks, so this one's may not be real.", "This is the lowest state found from 11 collinear starts. The list's distances and energies, per Cu, are from rougher runs with fewer k-points, on the structure relaxed from parallel spins. With the two compared states relaxed and with the full k-points, this state lies 0.4 meV per Cu below parallel spins. The list leaves out further states, from +9.7 up."]}}